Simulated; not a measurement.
{"formula": "TiCuSn4", "space_group": "P4/mcc", "property": "magnetic ground state among collinear orders", "method": {"name": "r²SCAN", "program": "dft", "known_error": "On metals with no moment on V to Ni or in an f shell in our tests, it told rightly whether a magnet has a net moment or is an antiferromagnet in 4 of 7, gave moments to 7 of 18 that have no magnetic order, and made weak magnets' moments several times too large. Its competing phases and elements may have used any of our builds. Put on one zero, their energies agreed within 0.13 meV per atom in nine of ten, but about one magnetic run in fifty ended in another state."}, "notes": ["The moments are spins alone, and a site's is that within a sphere whose radius is about 0.4 of its atom's shortest bond.", "The values with spin–orbit coupling rest on a further run, with no atom moved and the spins started along c. All the others leave it out.", "r²SCAN puts grey tin, the reference for Sn, about 0.1 eV per atom too far below white tin, the metal (against the real difference in Mehl et al., arXiv:2010.07168). So a metal's formation energy can be about 0.1 eV too high for each Sn atom, as our fit to measured intermetallics also finds, with a wide scatter. That changes its energy above the hull only where elemental Sn is a competing phase.", "r²SCAN can give a metal moments that are too large, or that the real one lacks, and can choose the wrong order."], "caution": "Some of these results are doubtful; see the notes after them.", "values": {"magnetic_order": "ferromagnetic", "kind_of_order_is_decided_in_this_method": true, "net_moment_μB_per_formula_unit": 1.17, "magnetisation_T": 0.11, "site_moments_μB": {"Ti": 0.84}, "spin_polarisation_at_fermi_level_percent": -8, "with_spin_orbit": {"sizes_of_spin_moments_μB": {"Ti": 0.84}, "net_spin_moment_μB_per_formula_unit": 1.16}, "without_it_on_the_same_k_points": {"sizes_of_spin_moments_μB": {"Ti": 0.84}, "net_spin_moment_μB_per_formula_unit": 1.16}, "list_of_orders": [{"order": "parallel spins", "energy_meV_per_magnetic_atom": 0}, {"order": "spins opposed in none of the Ti–Ti pairs at 2.77 Å and 1/4 at 6.79 Å", "energy_meV_per_magnetic_atom": 12.6}, {"order": "spins opposed in all of the Ti–Ti pairs at 2.77 Å and all at 6.79 Å", "energy_meV_per_magnetic_atom": 27}, {"order": "spins opposed in none of the Ti–Ti pairs at 2.77 Å and half at 6.79 Å", "energy_meV_per_magnetic_atom": 28}]}, "structure": {"cell": {"a": 6.799, "c": 5.516}, "sites": [["Ti", "2a", 0, 0, 0.25], ["Cu", "2c", 0.5, 0.5, 0.25], ["Sn", "8m", 0.1623, 0.3432, 0]], "relaxed_in": "r²SCAN", "starting_structure": "a calculated one from the Alexandria database"}, "ground_state": {"method": "r²SCAN", "program": "dft", "energy_above_hull_meV_per_atom": 147}, "notes_on_the_results": {"notes": ["By their coarse meshes of k-points, the list's energies can be several meV off.", "The polarisation is averaged over about 0.1 eV, and is negative since it favours the minority spin.", "This is the lowest state found from 11 collinear starts. The list's distances and energies, per Ti, are from rougher runs with fewer k-points, on the structure relaxed from parallel spins. With the two compared states relaxed and with the full k-points, the best other state lies 5.8 meV per Ti higher. The list leaves out further states, from +46 up."]}}